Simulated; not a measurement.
{"formula": "Y2PtSi2", "space_group": "C2/m", "property": "magnetic ground state among collinear orders", "method": {"name": "r²SCAN", "program": "dft", "known_error": "On metals with no moment on V to Ni or in an f shell in our tests, it told rightly whether a magnet has a net moment or is an antiferromagnet in 4 of 7, gave moments to 7 of 18 that have no magnetic order, and made weak magnets' moments several times too large. Its competing phases and elements may have used any of our builds. Put on one zero, their energies agreed within 0.13 meV per atom in nine of ten, but about one magnetic run in fifty ended in another state."}, "notes": ["The moments are spins alone, and a site's is that within a sphere whose radius is about 0.4 of its atom's shortest bond.", "A label such as Y1 counts that element's sites, in the structure's order.", "The values with spin–orbit coupling rest on a further run, with no atom moved and the spins started along c. All the others leave it out.", "The polarisation is averaged over about 0.1 eV.", "r²SCAN can give a metal moments that are too large, or that the real one lacks, and can choose the wrong order."], "caution": "Some of these results are doubtful; see the notes after them.", "values": {"magnetic_order": "ferromagnetic", "kind_of_order_is_decided_in_this_method": false, "net_moment_μB_per_formula_unit": 0.5, "magnetisation_T": 0.058, "site_moments_μB": {"Y1": 0.04, "Y2": 0.15}, "spin_polarisation_at_fermi_level_percent": 49, "with_spin_orbit": {"net_spin_moment_μB_per_formula_unit": 0.48}, "without_it_on_the_same_k_points": {"net_spin_moment_μB_per_formula_unit": 0.49}, "list_of_orders": [{"order": "parallel spins", "energy_meV_per_magnetic_atom": 0}, {"order": "no moments", "energy_meV_per_magnetic_atom": 28}]}, "structure": {"cell": {"a": 10.365, "b": 4.277, "c": 10.233, "beta": 118.26}, "sites": [["Y", "4i", 0.0096, 0, 0.3259], ["Y", "4i", 0.1903, 0, 0.1064], ["Pt", "4i", 0.269, 0, 0.6562], ["Si", "4i", 0.3596, 0, 0.4434], ["Si", "4i", 0.4874, 0, 0.114]], "relaxed_in": "r²SCAN", "starting_structure": "a calculated one from the Open Quantum Materials Database"}, "ground_state": {"method": "r²SCAN", "program": "dft", "energy_above_hull_meV_per_atom": 15}, "notes_on_the_results": {"notes": ["A rougher run with slight opposed spins ended close enough in energy to parallel spins that those may not be the lowest, so the kind of order isn't decided.", "By their coarse meshes of k-points, the list's energies can be several meV off.", "This is the lowest state found from 14 collinear starts. The list's distances and energies, per magnetic atom, are from rougher runs with fewer k-points, on the structure relaxed from parallel spins. With the two compared states relaxed and with the full k-points, the best other state lies 18.6 meV per magnetic atom higher. One rougher run, whose opposed spins are slight within the atomic spheres, ended 5.8 meV per magnetic atom above parallel spins, and isn't counted among the other states. So parallel spins may lead by less or not at all. The atoms that count as magnetic here are half of the Y."]}}